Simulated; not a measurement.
{"material": "amorphous Sm₀.₈Si₀.₂O₁.₃₇N₀.₁₅ on Ge", "family": "amorphous insulators on silicon, germanium and other cubic channels", "design": {"channel": "Ge", "host": "Sm", "guest": "Si", "share": 0.2, "nitrogen": 0.1}, "what": "one periodic stack of amorphous Sm₀.₈Si₀.₂O₁.₃₇N₀.₁₅ and Ge(001), with two interfaces", "formula": "Sm39Ge88N9O81Si10", "method": "A stack is periodic, with two abrupt interfaces on Ge(001), and has no native oxide, interlayer, hydrogen or fixed charge. The insulator has just enough extra anions to take the electrons of the faces' cut bonds. The insulator was melted and quenched between the faces by the learned potential PET-MAD, with every mass set to 25 u, under restraints that keep the channel whole, its back bonds free of anions, the anions apart and the film unpolarised. Then r²SCAN relaxed it for up to about eight steps at one k-point, with the channel's inner planes held, and lined up the two sides by the potentials at their atoms. The insulator's edges are medians over 6 cells of the glass alone, which PET-MAD quenched and r²SCAN relaxed. They are from PBE0 with 1/ε∞ of exact exchange, in one snapshot of PET-MAD's zero-point and 300 K vibrations. The channel's edges are HSE06's at r²SCAN's lattice, with the valence edge raised as spin–orbit coupling raises r²SCAN's. The code is our DFT code, but for the channel's lattice and spin–orbit shift and the glass's ε∞, which are VASP's.", "check_against_measurements": {"summary": "This method failed its check, against internal photoemission from one group on 12 channels and photoemission from seven groups on silicon. Between channels, a change in the insulator's conduction edge over the channel's valence edge was 0.68 eV off (root mean square), where 0.5 was allowed and predicting no change gives 0.70. A change of insulator was 0.69 eV off for electrons, against 0.64, and 0.87 for holes, against 0.92. Without silica, both were about twice as far off as predicting no change. Against internal photoemission, the conduction edges of insulators other than silica lay 0.5 eV too low on silicon, on average, and 0.5 eV too high on germanium. Barriers for holes were 0.7 eV too high on average, and Al₂O₃'s and HfO₂'s on silicon 0.9 to 2.3 eV too high. Nine of the alloy channels weren't compared, SiGe among them. The channel's gap, which the barrier for electrons subtracts, is unchecked, as are the density, the permittivity and the bonds.", "properties": {}}, "known_limit": "Where our DFT code holds a lanthanide's 4f shell in the core, it uses pslibrary's PAW files with an added f projector. That projector was set by agreement with VASP, so a repeat in VASP isn't wholly independent.", "caveats": ["The potential feels no long-range field, and it sets where the ions near the interface end up, and so the interface's dipole. Melting eight pairs again in r²SCAN moved their mean barriers by up to 0.7 eV, and the standard errors leave that out.", "A stack has a gap if r²SCAN gives it over 0.3 eV at its one k-point. The others are averaged in, and the mean is unsound if they are the majority.", "The learned potential treated Sm as Y. DFT has Sm with its 4f shell in the core, so the edges leave out any 4f levels.", "By our own rule, a cell is partly crystallised if its cations' strongest Bragg peak is over half a perfect crystal's. Glassy ones have 0.15 to 0.4 of it, and some lie between.", "The hybrid's gaps of these glasses can miss those of real films by about 2 eV either way. Silica's is 9.9 eV against a measured 8.9 (Afanas'ev and Stesmans, 2000)."], "this_stack": {"electron_barrier_ev": 1.885, "hole_barrier_ev": 2.308, "r2scan_gap_at_one_k_point_ev": 0.284}, "mean_of_all_stacks": {"electron_barrier_ev": 2.37, "hole_barrier_ev": 1.825, "percent_with_a_gap": 80.0}, "partly_crystallised": false, "strongest_bragg_peak_of_the_cations": 0.204, "mean_atom_of_the_channel_faces": {"bonds_to_insulator_anions": 2.0, "bonds_to_insulator_cations": 0.0, "bonds_along_the_face": 0.0, "share_with_under_four_bonds": 0.0}, "largest_force_left_ev_angstrom": 0.542, "quench_ps": 13.8, "structure_from_learned_potential": {"lattice_angstrom": [[11.361, 0.0, 0.0], [0.0, 11.361, 0.0], [0.0, 0.0, 32.875]], "sites_fractional": [["Ge", 0.006, 0.035, 0.4362], ["Ge", 0.2302, 0.2484, 0.4342], ["Ge", 0.9807, 0.4806, 0.4327], ["Ge", 0.2628, 0.7649, 0.4366], ["Ge", 0.4857, 0.9866, 0.4334], ["Ge", 0.7772, 0.2685, 0.4336], ["Ge", 0.5075, 0.5244, 0.4329], ["Ge", 0.7191, 0.7317, 0.4355], ["Ge", 0.1228, 0.3787, 0.3879], ["Ge", 0.3739, 0.1321, 0.393], ["Ge", 0.115, 0.878, 0.3961], ["Ge", 0.3719, 0.6326, 0.3889], ["Ge", 0.6279, 0.3804, 0.3934], ["Ge", 0.8762, 0.1304, 0.3869], ["Ge", 0.6208, 0.8721, 0.3893], ["Ge", 0.8638, 0.6224, 0.3927], ["Ge", 0.0014, 0.2525, 0.3443], ["Ge", 0.2475, 0.9996, 0.3493], ["Ge", 0.996, 0.7492, 0.3498], ["Ge", 0.2504, 0.5029, 0.3462], ["Ge", 0.5023, 0.253, 0.3489], ["Ge", 0.7482, 0.9995, 0.3467], ["Ge", 0.4987, 0.7515, 0.3448], ["Ge", 0.7479, 0.4996, 0.3465], ["Ge", 0.125, 0.125, 0.3024], ["Ge", 0.375, 0.375, 0.3024], ["Ge", 0.125, 0.625, 0.3024], ["Ge", 0.375, 0.875, 0.3024], ["Ge", 0.625, 0.125, 0.3024], ["Ge", 0.875, 0.375, 0.3024], ["Ge", 0.625, 0.625, 0.3024], ["Ge", 0.875, 0.875, 0.3024], ["Ge", 0.0, 0.0, 0.2592], ["Ge", 0.25, 0.25, 0.2592], ["Ge", 0.0, 0.5, 0.2592], ["Ge", 0.25, 0.75, 0.2592], ["Ge", 0.5, 0.0, 0.2592], ["Ge", 0.75, 0.25, 0.2592], ["Ge", 0.5, 0.5, 0.2592], ["Ge", 0.75, 0.75, 0.2592], ["Ge", 0.125, 0.375, 0.216], ["Ge", 0.375, 0.125, 0.216], ["Ge", 0.125, 0.875, 0.216], ["Ge", 0.375, 0.625, 0.216], ["Ge", 0.625, 0.375, 0.216], ["Ge", 0.875, 0.125, 0.216], ["Ge", 0.625, 0.875, 0.216], ["Ge", 0.875, 0.625, 0.216], ["Ge", 0.0, 0.25, 0.1728], ["Ge", 0.25, 0.0, 0.1728], ["Ge", 0.0, 0.75, 0.1728], ["Ge", 0.25, 0.5, 0.1728], ["Ge", 0.5, 0.25, 0.1728], ["Ge", 0.75, 0.0, 0.1728], ["Ge", 0.5, 0.75, 0.1728], ["Ge", 0.75, 0.5, 0.1728], ["Ge", 0.125, 0.125, 0.1296], ["Ge", 0.375, 0.375, 0.1296], ["Ge", 0.125, 0.625, 0.1296], ["Ge", 0.375, 0.875, 0.1296], ["Ge", 0.625, 0.125, 0.1296], ["Ge", 0.875, 0.375, 0.1296], ["Ge", 0.625, 0.625, 0.1296], ["Ge", 0.875, 0.875, 0.1296], ["Ge", 0.0004, 0.9986, 0.0866], ["Ge", 0.2547, 0.2511, 0.0824], ["Ge", 0.0078, 0.4962, 0.0815], ["Ge", 0.2571, 0.7488, 0.0864], ["Ge", 0.5066, 0.9929, 0.086], ["Ge", 0.7558, 0.2484, 0.086], ["Ge", 0.4997, 0.5001, 0.0853], ["Ge", 0.7649, 0.7442, 0.0861], ["Ge", 0.1403, 0.3799, 0.0324], ["Ge", 0.3913, 0.1237, 0.0429], ["Ge", 0.1337, 0.8801, 0.046], ["Ge", 0.3911, 0.6379, 0.0402], ["Ge", 0.6268, 0.3709, 0.0448], ["Ge", 0.8899, 0.1304, 0.0416], ["Ge", 0.6577, 0.8866, 0.045], ["Ge", 0.8961, 0.6361, 0.0374], ["Ge", 0.0375, 0.2115, 0.9923], ["Ge", 0.2606, 0.999, 0.0029], ["Ge", 0.0411, 0.7645, 0.9922], ["Ge", 0.2383, 0.5536, 0.9932], ["Ge", 0.5289, 0.2297, 0.9983], ["Ge", 0.7484, 0.0348, 0.9954], ["Ge", 0.5766, 0.7326, 0.0021], ["Ge", 0.7528, 0.5016, 0.005], ["N", 0.6236, 0.2675, 0.6019], ["O", 0.7875, 0.6048, 0.747], ["Sm", 0.4616, 0.9534, 0.7731], ["O", 0.748, 0.1037, 0.7918], ["Sm", 0.3024, 0.953, 0.6709], ["Si", 0.7113, 0.0139, 0.828], ["O", 0.5218, 0.7762, 0.5379], ["O", 0.622, 0.3544, 0.7994], ["O", 0.4351, 0.4889, 0.4792], ["O", 0.3617, 0.8901, 0.4484], ["Si", 0.0014, 0.5294, 0.6275], ["Sm", 0.5471, 0.4085, 0.6653], ["Sm", 0.1392, 0.6181, 0.7014], ["O", 0.254, 0.1463, 0.6847], ["O", 0.4462, 0.3018, 0.9619], ["Sm", 0.7858, 0.2658, 0.9224], ["O", 0.6327, 0.3714, 0.8948], ["Sm", 0.3861, 0.7446, 0.9361], ["Sm", 0.763, 0.683, 0.6284], ["Sm", 0.6087, 0.6686, 0.7186], ["N", 0.525, 0.2682, 0.5695], ["Sm", 0.6647, 0.2424, 0.7482], ["O", 0.526, 0.6301, 0.7823], ["Sm", 0.5356, 0.0795, 0.594], ["Sm", 0.9337, 0.1365, 0.7536], ["Sm", 0.5668, 0.7153, 0.84], ["O", 0.148, 0.095, 0.9772], ["Sm", 0.626, 0.9592, 0.6842], ["N", 0.365, 0.3693, 0.8653], ["O", 0.9528, 0.624, 0.663], ["N", 0.7862, 0.0427, 0.6359], ["O", 0.7177, 0.4761, 0.5274], ["Sm", 0.6, 0.9822, 0.9237], ["Sm", 0.7766, 0.485, 0.8003], ["O", 0.3915, 0.1482, 0.8025], ["O", 0.5332, 0.9902, 0.4858], ["O", 0.654, 0.0916, 0.8668], ["O", 0.9664, 0.4973, 0.8201], ["Sm", 0.5506, 0.5753, 0.5276], ["O", 0.9299, 0.5889, 0.896], ["O", 0.972, 0.9114, 0.6749], ["O", 0.66, 0.6101, 0.9771], ["O", 0.469, 0.028, 0.6518], ["Sm", 0.849, 0.4545, 0.7024], ["O", 0.6147, 0.9105, 0.816], ["O", 0.1438, 0.5351, 0.6299], ["Sm", 0.3391, 0.6078, 0.627], ["Sm", 0.3882, 0.5227, 0.7579], ["Si", 0.7639, 0.9428, 0.5976], ["O", 0.7817, 0.9731, 0.9467], ["O", 0.2059, 0.7568, 0.6578], ["O", 0.2411, 0.015, 0.8839], ["O", 0.4532, 0.8878, 0.8851], ["O", 0.2376, 0.3139, 0.4831], ["Sm", 0.8064, 0.2469, 0.6286], ["Si", 0.2226, 0.0694, 0.5805], ["O", 0.1185, 0.1885, 0.7677], ["Sm", 0.4536, 0.4407, 0.9187], ["O", 0.024, 0.0514, 0.8515], ["Sm", 0.0566, 0.2181, 0.5161], ["O", 0.93, 0.0479, 0.4831], ["N", 0.6379, 0.1376, 0.9701], ["O", 0.6948, 0.5438, 0.6687], ["O", 0.98, 0.943, 0.7801], ["Si", 0.8903, 0.0334, 0.6736], ["O", 0.536, 0.0943, 0.7331], ["O", 0.3558, 0.5329, 0.5566], ["O", 0.8932, 0.3618, 0.4593], ["O", 0.5905, 0.6389, 0.5943], ["O", 0.811, 0.0092, 0.7163], ["Sm", 0.1789, 0.8178, 0.7744], ["O", 0.2664, 0.7211, 0.4893], ["O", 0.7694, 0.815, 0.4761], ["O", 0.4697, 0.3471, 0.726], ["O", 0.2639, 0.6641, 0.7493], ["O", 0.7215, 0.6166, 0.8462], ["O", 0.0404, 0.5421, 0.4779], ["O", 0.9489, 0.3995, 0.6401], ["O", 0.4064, 0.7831, 0.6068], ["O", 0.8702, 0.8451, 0.5952], ["Sm", 0.2031, 0.1278, 0.8252], ["O", 0.0239, 0.8483, 0.9437], ["O", 0.2885, 0.9457, 0.7384], ["Sm", 0.0549, 0.828, 0.6246], ["O", 0.1052, 0.4243, 0.7128], ["O", 0.1126, 0.1485, 0.4508], ["O", 0.2425, 0.4624, 0.8016], ["N", 0.1416, 0.6607, 0.9685], ["O", 0.7387, 0.7852, 0.6846], ["O", 0.8267, 0.9355, 0.8426], ["O", 0.1784, 0.9724, 0.6145], ["Si", 0.3164, 0.9003, 0.8691], ["Sm", 0.3805, 0.8841, 0.5166], ["Sm", 0.5222, 0.2633, 0.8435], ["O", 0.8905, 0.3724, 0.8808], ["O", 0.042, 0.8199, 0.8441], ["Sm", 0.2328, 0.5101, 0.5024], ["O", 0.3374, 0.5566, 0.9508], ["O", 0.4502, 0.5783, 0.6903], ["O", 0.7157, 0.3099, 0.6857], ["Sm", 0.7248, 0.5498, 0.9074], ["N", 0.6351, 0.8702, 0.6086], ["O", 0.727, 0.026, 0.5577], ["Si", 0.9805, 0.4779, 0.8689], ["O", 0.3137, 0.8994, 0.8194], ["O", 0.3793, 0.4159, 0.6321], ["O", 0.2189, 0.2023, 0.6], ["O", 0.5571, 0.8169, 0.9567], ["O", 0.5322, 0.8453, 0.7245], ["O", 0.9639, 0.1866, 0.9439], ["O", 0.1097, 0.4007, 0.5408], ["Sm", 0.743, 0.995, 0.4931], ["Sm", 0.0842, 0.7035, 0.9001], ["Sm", 0.0669, 0.3779, 0.7775], ["Sm", 0.9256, 0.4716, 0.5323], ["Sm", 0.6959, 0.2902, 0.5346], ["O", 0.2604, 0.7758, 0.8854], ["O", 0.7938, 0.4224, 0.9602], ["O", 0.936, 0.5832, 0.5873], ["Sm", 0.1214, 0.2672, 0.6654], ["O", 0.1301, 0.4934, 0.876], ["O", 0.0412, 0.7332, 0.7386], ["O", 0.318, 0.9089, 0.9651], ["O", 0.1387, 0.0668, 0.5411], ["O", 0.3565, 0.0284, 0.5642], ["Sm", 0.8789, 0.8107, 0.7308], ["O", 0.528, 0.6243, 0.898], ["O", 0.6072, 0.6324, 0.458], ["Sm", 0.3638, 0.1905, 0.7348], ["N", 0.8678, 0.332, 0.7579], ["O", 0.7128, 0.1902, 0.4751], ["O", 0.8849, 0.2862, 0.5526], ["Si", 0.2316, 0.4079, 0.8484], ["Sm", 0.3419, 0.3424, 0.5762], ["Si", 0.538, 0.7741, 0.5885], ["O", 0.1404, 0.2975, 0.8413], ["Sm", 0.064, 0.0244, 0.9192], ["Si", 0.967, 0.9342, 0.83], ["N", 0.9604, 0.1625, 0.6791]]}, "structure_after_r2scan": {"lattice_angstrom": [[11.361, 0.0, 0.0], [0.0, 11.361, 0.0], [0.0, 0.0, 32.875]], "sites_fractional": [["Ge", 0.9987, 0.0282, 0.4337], ["Ge", 0.227, 0.2335, 0.4363], ["Ge", 0.9663, 0.4729, 0.4286], ["Ge", 0.2525, 0.7536, 0.431], ["Ge", 0.4735, 0.9787, 0.4306], ["Ge", 0.7664, 0.2606, 0.4288], ["Ge", 0.4968, 0.5152, 0.4271], ["Ge", 0.7093, 0.7188, 0.4332], ["Ge", 0.1243, 0.3738, 0.3907], ["Ge", 0.3678, 0.1265, 0.3916], ["Ge", 0.107, 0.8719, 0.3941], ["Ge", 0.3673, 0.628, 0.3847], ["Ge", 0.6211, 0.3747, 0.39], ["Ge", 0.8748, 0.1279, 0.3845], ["Ge", 0.6207, 0.871, 0.3897], ["Ge", 0.8571, 0.6182, 0.39], ["Ge", 0.0032, 0.2521, 0.344], ["Ge", 0.2417, 0.9946, 0.3479], ["Ge", 0.9904, 0.7449, 0.3474], ["Ge", 0.2446, 0.4965, 0.3447], ["Ge", 0.4957, 0.2472, 0.3468], ["Ge", 0.7457, 0.9966, 0.3452], ["Ge", 0.4983, 0.7512, 0.3439], ["Ge", 0.7429, 0.4951, 0.3443], ["Ge", 0.125, 0.125, 0.3024], ["Ge", 0.375, 0.375, 0.3024], ["Ge", 0.125, 0.625, 0.3024], ["Ge", 0.375, 0.875, 0.3024], ["Ge", 0.625, 0.125, 0.3024], ["Ge", 0.875, 0.375, 0.3024], ["Ge", 0.625, 0.625, 0.3024], ["Ge", 0.875, 0.875, 0.3024], ["Ge", 0.0, 0.0, 0.2592], ["Ge", 0.25, 0.25, 0.2592], ["Ge", 0.0, 0.5, 0.2592], ["Ge", 0.25, 0.75, 0.2592], ["Ge", 0.5, 0.0, 0.2592], ["Ge", 0.75, 0.25, 0.2592], ["Ge", 0.5, 0.5, 0.2592], ["Ge", 0.75, 0.75, 0.2592], ["Ge", 0.125, 0.375, 0.216], ["Ge", 0.375, 0.125, 0.216], ["Ge", 0.125, 0.875, 0.216], ["Ge", 0.375, 0.625, 0.216], ["Ge", 0.625, 0.375, 0.216], ["Ge", 0.875, 0.125, 0.216], ["Ge", 0.625, 0.875, 0.216], ["Ge", 0.875, 0.625, 0.216], ["Ge", 0.0, 0.25, 0.1728], ["Ge", 0.25, 0.0, 0.1728], ["Ge", 0.0, 0.75, 0.1728], ["Ge", 0.25, 0.5, 0.1728], ["Ge", 0.5, 0.25, 0.1728], ["Ge", 0.75, 0.0, 0.1728], ["Ge", 0.5, 0.75, 0.1728], ["Ge", 0.75, 0.5, 0.1728], ["Ge", 0.125, 0.125, 0.1296], ["Ge", 0.375, 0.375, 0.1296], ["Ge", 0.125, 0.625, 0.1296], ["Ge", 0.375, 0.875, 0.1296], ["Ge", 0.625, 0.125, 0.1296], ["Ge", 0.875, 0.375, 0.1296], ["Ge", 0.625, 0.625, 0.1296], ["Ge", 0.875, 0.875, 0.1296], ["Ge", 0.0024, 0.9979, 0.0871], ["Ge", 0.2557, 0.2485, 0.0851], ["Ge", 0.0066, 0.4927, 0.0834], ["Ge", 0.2586, 0.7475, 0.0873], ["Ge", 0.5108, 0.9882, 0.0861], ["Ge", 0.7538, 0.2476, 0.086], ["Ge", 0.4999, 0.4976, 0.0863], ["Ge", 0.7665, 0.7409, 0.086], ["Ge", 0.1396, 0.3749, 0.0373], ["Ge", 0.3889, 0.1203, 0.0462], ["Ge", 0.1367, 0.8779, 0.0467], ["Ge", 0.3902, 0.634, 0.0421], ["Ge", 0.6198, 0.3664, 0.0439], ["Ge", 0.8911, 0.1302, 0.0431], ["Ge", 0.6641, 0.8817, 0.0431], ["Ge", 0.8948, 0.6261, 0.0382], ["Ge", 0.0404, 0.2151, 0.995], ["Ge", 0.2593, 0.0024, 0.0037], ["Ge", 0.0452, 0.7493, 0.9974], ["Ge", 0.2365, 0.5393, 0.9997], ["Ge", 0.5272, 0.2103, 0.999], ["Ge", 0.7643, 0.0296, 0.994], ["Ge", 0.5709, 0.7283, 0.0031], ["Ge", 0.7468, 0.495, 0.0054], ["N", 0.6189, 0.254, 0.5959], ["O", 0.7575, 0.5883, 0.7417], ["Sm", 0.4466, 0.9313, 0.7702], ["O", 0.6671, 0.0992, 0.8012], ["Sm", 0.3061, 0.9205, 0.6662], ["Si", 0.6712, 0.9903, 0.8334], ["O", 0.4787, 0.7804, 0.5377], ["O", 0.5935, 0.3442, 0.7948], ["O", 0.4206, 0.4733, 0.472], ["O", 0.3465, 0.8835, 0.442], ["Si", 0.9746, 0.5204, 0.6242], ["Sm", 0.513, 0.3671, 0.6538], ["Sm", 0.1299, 0.6006, 0.6981], ["O", 0.2435, 0.1226, 0.6735], ["O", 0.4386, 0.2182, 0.9544], ["Sm", 0.7797, 0.2366, 0.9254], ["O", 0.6101, 0.3385, 0.8947], ["Sm", 0.3706, 0.7043, 0.9377], ["Sm", 0.7332, 0.6628, 0.6214], ["Sm", 0.568, 0.6465, 0.7108], ["N", 0.5102, 0.2785, 0.5752], ["Sm", 0.631, 0.2214, 0.7426], ["O", 0.5022, 0.6051, 0.7762], ["Sm", 0.5295, 0.0675, 0.5855], ["Sm", 0.9429, 0.127, 0.7455], ["Sm", 0.5233, 0.6905, 0.8385], ["O", 0.141, 0.0913, 0.9798], ["Sm", 0.6136, 0.9472, 0.6789], ["N", 0.3144, 0.3102, 0.8657], ["O", 0.9252, 0.6058, 0.6616], ["N", 0.7802, 0.0192, 0.6311], ["O", 0.6937, 0.4754, 0.5252], ["Sm", 0.5108, 0.9893, 0.9335], ["Sm", 0.7501, 0.4736, 0.7981], ["O", 0.3818, 0.1171, 0.8014], ["O", 0.5094, 0.9917, 0.4837], ["O", 0.6104, 0.05, 0.8745], ["O", 0.9449, 0.4959, 0.8203], ["Sm", 0.5218, 0.5762, 0.5223], ["O", 0.9022, 0.571, 0.8972], ["O", 0.9565, 0.8864, 0.6715], ["O", 0.6515, 0.6045, 0.9792], ["O", 0.4658, 0.0265, 0.6438], ["Sm", 0.8165, 0.4374, 0.6969], ["O", 0.5964, 0.8764, 0.8167], ["O", 0.1134, 0.5461, 0.6214], ["Sm", 0.3178, 0.5872, 0.6202], ["Sm", 0.3583, 0.4872, 0.7539], ["Si", 0.752, 0.922, 0.5928], ["O", 0.8345, 0.025, 0.9448], ["O", 0.194, 0.7425, 0.6566], ["O", 0.2334, 0.9841, 0.8801], ["O", 0.4335, 0.8512, 0.8861], ["O", 0.2478, 0.2843, 0.487], ["Sm", 0.8037, 0.2264, 0.6213], ["Si", 0.2006, 0.042, 0.5738], ["O", 0.129, 0.1831, 0.7663], ["Sm", 0.4214, 0.3843, 0.9179], ["O", 0.0062, 0.0526, 0.8534], ["Sm", 0.0419, 0.1908, 0.5191], ["O", 0.9206, 0.0341, 0.4804], ["N", 0.642, 0.12, 0.9749], ["O", 0.6564, 0.5174, 0.6618], ["O", 0.9699, 0.9321, 0.7822], ["Si", 0.8823, 0.013, 0.6697], ["O", 0.5133, 0.0687, 0.7273], ["O", 0.3348, 0.5135, 0.5505], ["O", 0.8722, 0.3594, 0.456], ["O", 0.5436, 0.6297, 0.5921], ["O", 0.8009, 0.9955, 0.7132], ["Sm", 0.1591, 0.8085, 0.7726], ["O", 0.2509, 0.7109, 0.4836], ["O", 0.7569, 0.7873, 0.4774], ["O", 0.4506, 0.3165, 0.7197], ["O", 0.2529, 0.6533, 0.7467], ["O", 0.6899, 0.6021, 0.8456], ["O", 0.021, 0.5419, 0.4733], ["O", 0.9418, 0.386, 0.6381], ["O", 0.3852, 0.787, 0.6113], ["O", 0.8538, 0.8221, 0.5891], ["Sm", 0.2009, 0.1351, 0.8332], ["O", 0.0095, 0.8317, 0.9513], ["O", 0.2658, 0.9437, 0.7374], ["Sm", 0.0402, 0.8018, 0.6188], ["O", 0.1551, 0.4017, 0.7129], ["O", 0.1047, 0.1386, 0.4511], ["O", 0.2271, 0.4608, 0.8078], ["N", 0.1525, 0.6529, 0.9725], ["O", 0.713, 0.7631, 0.6807], ["O", 0.8055, 0.9441, 0.841], ["O", 0.168, 0.9496, 0.6094], ["Si", 0.3002, 0.8641, 0.8676], ["Sm", 0.3343, 0.893, 0.511], ["Sm", 0.5222, 0.2234, 0.8397], ["O", 0.8577, 0.361, 0.8774], ["O", 0.009, 0.8225, 0.8525], ["Sm", 0.2151, 0.4972, 0.4942], ["O", 0.3305, 0.5083, 0.958], ["O", 0.4108, 0.5451, 0.6806], ["O", 0.6943, 0.2844, 0.6799], ["Sm", 0.696, 0.5241, 0.9074], ["N", 0.6212, 0.8524, 0.6037], ["O", 0.7203, 0.0068, 0.5532], ["Si", 0.9539, 0.4634, 0.8686], ["O", 0.3116, 0.8442, 0.8184], ["O", 0.306, 0.3719, 0.6265], ["O", 0.1539, 0.1771, 0.5823], ["O", 0.5424, 0.8021, 0.9565], ["O", 0.484, 0.8287, 0.7107], ["O", 0.9799, 0.2154, 0.9454], ["O", 0.0893, 0.3863, 0.5338], ["Sm", 0.7285, 0.9771, 0.4874], ["Sm", 0.0556, 0.6915, 0.9031], ["Sm", 0.0526, 0.3782, 0.7752], ["Sm", 0.9052, 0.4646, 0.5258], ["Sm", 0.6698, 0.2869, 0.5277], ["O", 0.2411, 0.7438, 0.8865], ["O", 0.7763, 0.4061, 0.9621], ["O", 0.8992, 0.5659, 0.5854], ["Sm", 0.1324, 0.267, 0.6543], ["O", 0.103, 0.4775, 0.8798], ["O", 0.0186, 0.6998, 0.74], ["O", 0.3334, 0.9287, 0.9643], ["O", 0.1456, 0.0008, 0.5305], ["O", 0.3416, 0.0464, 0.5627], ["Sm", 0.8544, 0.7836, 0.7288], ["O", 0.4918, 0.5851, 0.8984], ["O", 0.5899, 0.6252, 0.4532], ["Sm", 0.3165, 0.1641, 0.7327], ["N", 0.8606, 0.3177, 0.7538], ["O", 0.6997, 0.179, 0.4687], ["O", 0.8646, 0.2718, 0.5487], ["Si", 0.1966, 0.3917, 0.8506], ["Sm", 0.3186, 0.3099, 0.5634], ["Si", 0.5072, 0.771, 0.587], ["O", 0.0915, 0.2984, 0.8379], ["Sm", 0.0263, 0.0164, 0.9237], ["Si", 0.9474, 0.9366, 0.8319], ["N", 0.9565, 0.1414, 0.6736]]}, "definitions": "The barrier for holes is the channel's valence edge less the insulator's, and that for electrons is the insulator's conduction edge less the channel's. By our own rule, the glass's valence edge passes over one filled level for every 20 anions, which in oxides usually puts it 0.2 to 0.7 eV under the highest, and with nitrogen can put it further. Its conduction edge passes over up to as many empty levels that are spread over fewer than ten atoms.", "run_times": ["r²SCAN and HSE06 on the channel's crystal in our DFT code (8 atoms): 44 s on 16 vCPUs (Intel Xeon).", "melt, quench and vibrations of the glass with PET-MAD, 6 runs (101 atoms): 2,390 to 2,556 s each on 4 vCPUs (AMD EPYC).", "r²SCAN relaxation of the glass in our DFT code, 6 runs (101 atoms): 159 to 736 s each on 16 vCPUs (AMD EPYC, Intel Xeon).", "levels of the glass in our DFT code, once with HSE06 and twice with dielectric-dependent PBE0, 6 runs (101 atoms): 459 to 633 s each on 16 vCPUs (AMD EPYC, Intel Xeon).", "melt and quench of the insulator on the channel with PET-MAD, 10 runs (227 atoms): 548 to 1,308 s each on 16 vCPUs (AMD EPYC, Intel Xeon).", "r²SCAN relaxation of the stack in our DFT code, 10 runs (227 atoms): 321 to 969 s each on 16 vCPUs (AMD EPYC, Intel Xeon)."]}